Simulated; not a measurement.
{"formula": "La4CuSn8", "space_group": "Pmm2", "property": "relaxed structure and formation energy", "method": {"name": "r²SCAN", "program": "dft", "known_error": "On alloys and other crystals with few anions or none in our tests, it missed measured formation enthalpies by 0.05 eV per atom and volumes by 1.5% on average. Its competing phases and elements may have used any of our builds. Put on one zero, their energies agreed within 0.13 meV per atom in nine of ten, but about one magnetic run in fifty ended in another state."}, "notes": ["A learned potential took the relaxation's first steps, and DFT finished it. No distortion of lower symmetry was looked for, except any that an order of spins or orbitals brings, so the crystal may be unstable against one.", "The values with spin–orbit coupling rest on a further run, with no atom moved. All the others leave it out.", "The hull is built from a list of measured and predicted phases of these elements, in the same method. Most of those were relaxed by a learned potential and then loosely by DFT, which in a few left the potential's cell as it was.", "In our tests the cohesive energies of 22 transition metals missed by 0.4 eV per atom on average, and a compound carries its elements' errors in proportion.", "The states at the Fermi level are averaged over about 0.1 eV.", "A label such as La1 counts that element's sites, in the structure's order.", "The formation energy is relative to double hcp La, fcc Cu and grey Sn.", "Our list of phases has no other structure of this formula, so none was compared.", "r²SCAN puts grey tin, the reference for Sn, about 0.1 eV per atom too far below white tin, the metal (against the real difference in Mehl et al., arXiv:2010.07168). So a metal's formation energy can be about 0.1 eV too high for each Sn atom, as our fit to measured intermetallics also finds, with a wide scatter. That changes its energy above the hull only where elemental Sn is a competing phase."], "structure": {"cell": {"a": 4.447, "b": 4.544, "c": 18.325}, "sites": [["La", "1a", 0, 0, 0], ["La", "1b", 0, 0.5, 0.4953], ["La", "1c", 0.5, 0, 0.209], ["La", "1d", 0.5, 0.5, 0.7063], ["Cu", "1a", 0, 0, 0.7827], ["Sn", "1a", 0, 0, 0.3558], ["Sn", "1a", 0, 0, 0.6435], ["Sn", "1b", 0, 0.5, 0.1584], ["Sn", "1b", 0, 0.5, 0.8605], ["Sn", "1c", 0.5, 0, 0.5436], ["Sn", "1c", 0.5, 0, 0.8598], ["Sn", "1d", 0.5, 0.5, 0.0562], ["Sn", "1d", 0.5, 0.5, 0.3487]], "relaxed_in": "r²SCAN", "before_relaxation": {"source": "a calculated one from the Alexandria database", "space_group": "Pmm2", "cell": {"a": 4.498, "b": 4.611, "c": 17.81}, "sites": [["La", "1a", 0, 0, 0], ["La", "1b", 0, 0.5, 0.4906], ["La", "1c", 0.5, 0, 0.2015], ["La", "1d", 0.5, 0.5, 0.6995], ["Cu", "1a", 0, 0, 0.7792], ["Sn", "1a", 0, 0, 0.3489], ["Sn", "1a", 0, 0, 0.6354], ["Sn", "1b", 0, 0.5, 0.1608], ["Sn", "1b", 0, 0.5, 0.8578], ["Sn", "1c", 0.5, 0, 0.5278], ["Sn", "1c", 0.5, 0, 0.859], ["Sn", "1d", 0.5, 0.5, 0.0496], ["Sn", "1d", 0.5, 0.5, 0.3427]]}}, "values": {"formation_energy_eV_per_atom": -0.682, "energy_above_hull_meV_per_atom": 15, "cohesive_energy_eV_per_atom": 4.2, "band_gap_eV": 0.0, "states_at_fermi_level_per_eV_per_atom": 0.44, "unenhanced_sommerfeld_coefficient_mJ_per_K2_per_mol_of_atoms": 1.05, "density_g_per_cm3": 7.04, "volume_Å3_per_atom": 28.48, "magnetic_order": "none", "formation_energy_with_spin_orbit_eV_per_atom": -0.685, "band_gap_with_spin_orbit_eV": 0.0, "states_at_fermi_level_with_spin_orbit_per_eV_per_atom": 0.44, "dimensions_of_bonding": 3, "is_polar": true, "nearest_neighbours_Å": {"Cu–Sn": 2.55, "Sn–Sn": 2.88, "La–Sn": 3.3}, "neighbours": {"La1 and La3": "10 Sn at 3.31 to 3.69 Å", "La2": "10 Sn at 3.30 to 3.54 Å", "La4": "10 Sn at 3.38 to 3.75 Å and 4 Cu at 3.47 Å", "Cu": "5 Sn (1 at 2.55, 2 at 2.63 and 2 at 2.68 Å) and 4 La at 3.47 Å", "Sn1 and Sn8": "4 Sn at 3.18 Å and 4 La at 3.42 to 3.49 Å", "Sn2": "1 Cu at 2.55 Å, 2 Sn at 2.88 Å and 6 La (4 at 3.38 and 2 at 3.54 Å)", "Sn3 and Sn7": "2 Sn at 2.91 Å (100° apart) and 6 La at 3.31 to 3.69 Å", "Sn4 and Sn6": "2 Cu at 2.63 to 2.68 Å (115 to 116° apart), 4 Sn at 3.18 Å and 4 La at 3.40 to 3.62 Å", "Sn5": "2 Sn at 2.88 Å (101° apart) and 6 La (4 at 3.30 and 2 at 3.75 Å)"}, "lowest_mixture_of_other_formulas": [{"formula": "La2CuSn4", "space_group": "Pnma", "share_of_atoms": 0.538, "formation_energy_eV_per_atom": -0.673, "structure_is_by_analogy": true}, {"formula": "La3Sn5", "space_group": "Fdd2", "share_of_atoms": 0.246, "formation_energy_eV_per_atom": -0.801, "structure_is_by_analogy": true}, {"formula": "La2Sn5", "space_group": "Cmmm", "share_of_atoms": 0.215, "formation_energy_eV_per_atom": -0.641, "structure_is_from": "the Materials Project"}], "energy_above_that_mixture_meV_per_atom": 15}, "notes_on_the_results": {"notes": ["No lower state came from starting with parallel spins."]}, "run_times": {"relaxation_and_ground_state": ["The learned potential PET-MAD, first guess at the structure, which DFT may not use (13 atoms): 9 s on 4 vCPUs (Intel Xeon).", "r²SCAN single point, 4 runs (13 atoms): from 30 s (24 k-points, spin-polarised) to 62 s (80 k-points, spin-polarised, light settings) on 4 vCPUs (AMD EPYC), summing to 2.8 min.", "r²SCAN single point (13 atoms, 252 k-points): 24 s on 16 vCPUs (AMD EPYC).", "r²SCAN relaxation (13 atoms, 98 k-points, 6 steps): 27 s on 16 vCPUs (AMD EPYC).", "r²SCAN single point with band energies (13 atoms, 140 k-points, bands at 138 k-points): 35 s on 16 vCPUs (AMD EPYC).", "r²SCAN single point with density of states (13 atoms, 50 k-points, 400-point k-mesh for the density of states): 18 s on 16 vCPUs (AMD EPYC).", "r²SCAN+SOC single point with density of states (13 atoms, 50 k-points, 400-point k-mesh for the density of states): 83 s on 16 vCPUs (AMD EPYC).", "Together these used 61 vCPU-minutes."]}}